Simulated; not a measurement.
{"formula": "C14H11N3O2", "space_group": "P-1", "property": "spin–orbit splittings at the band edges", "method": {"name": "r²SCAN with spin–orbit coupling", "program": "dft", "known_error": "In our tests on 11 semiconductors with no atom heavier than tellurium, r²SCAN's split-off energies were typically 5% under the measured ones (in Carrier and Wei, arXiv:cond-mat/0403409), while its gaps are usually too narrow, and its spin splittings have had only one test against measurement (Sakano et al., arXiv:1205.3005)."}, "notes": ["The bands, and so the gap, were made self-consistent with spin–orbit coupling, with no atom moved.", "The crystal has an inversion, which with time reversal keeps every level twofold, so no band's spins are split.", "Coordinates of k are in the reciprocal axes of the conventional cell.", "The remaining notes are on the crystal's structure and ground state.", "In a crystal of molecules, the gap in r²SCAN+rVV10 was typically 35 to 45% narrower than by G₀W₀ in our tests."], "values": {"r²SCAN_gap_without_the_coupling_eV": 2.11, "r²SCAN_gap_with_the_coupling_eV": 2.11, "valence_top_at": "near k = (0.38, 0.5, 0.04)", "conduction_bottom_at": "near k = (0.54, 0.17, 0.04)", "valence_spin_splitting_meV": 0, "valence_spin_splitting_coefficient_α_eV_Å": 0, "conduction_spin_splitting_meV": 0, "conduction_spin_splitting_coefficient_α_eV_Å": 0}, "structure": {"cell": {"a": 7.716, "b": 8.264, "c": 9.827, "alpha": 84.89, "beta": 82.41, "gamma": 71.36}, "sites": [["C", "2i", 0.0231, 0.3999, 0.1739], ["C", "2i", 0.0515, 0.2881, 0.0694], ["C", "2i", 0.0904, 0.7687, 0.9576], ["C", "2i", 0.0998, 0.7669, 0.3945], ["C", "2i", 0.1177, 0.9195, 0.3322], ["C", "2i", 0.1472, 0.5427, 0.7489], ["C", "2i", 0.2514, 0.6201, 0.3774], ["C", "2i", 0.2609, 0.708, 0.8817], ["C", "2i", 0.282, 0.9263, 0.255], ["C", "2i", 0.2928, 0.5945, 0.777], ["C", "2i", 0.4148, 0.6295, 0.2984], ["C", "2i", 0.4341, 0.781, 0.2365], ["C", "2i", 0.4399, 0.3646, 0.3805], ["C", "2i", 0.4755, 0.82, 0.5875], ["H", "2i", 0.0262, 0.2402, 0.5451], ["H", "2i", 0.0031, 0.0365, 0.3434], ["H", "2i", 0.0734, 0.8552, 0.0385], ["H", "2i", 0.135, 0.4417, 0.1966], ["H", "2i", 0.1849, 0.2443, 0.0102], ["H", "2i", 0.1681, 0.4618, 0.6631], ["H", "2i", 0.291, 0.047, 0.2073], ["H", "2i", 0.3392, 0.8468, 0.5539], ["H", "2i", 0.4626, 0.8982, 0.6746], ["H", "2i", 0.4353, 0.142, 0.4953], ["H", "2i", 0.4403, 0.2125, 0.8243], ["O", "2i", 0.3679, 0.9206, 0.9357], ["O", "2i", 0.4396, 0.336, 0.0777], ["N", "2i", 0.2726, 0.4539, 0.4275], ["N", "2i", 0.4073, 0.7683, 0.9152], ["N", "2i", 0.4662, 0.5365, 0.6985]], "relaxed_in": "r²SCAN+rVV10", "starting_structure": "a measured one from the Crystallography Open Database"}, "ground_state": {"method": "r²SCAN+rVV10", "program": "dft", "energy_above_hull_meV_per_atom": 316, "magnetic_order": "none"}, "notes_on_the_results": {"notes": ["Without the coupling, neither edge is a threefold level that lies clear of the other bands, so no split-off energy is given."]}, "run_times": {"this_property": ["r²SCAN single point, 2 runs (60 atoms): 6 s (18 k-points) and 16 s (72 k-points) on 16 vCPUs (AMD EPYC).", "r²SCAN single point with band energies, 3 runs (60 atoms, 18 k-points): from 11 s (bands at 15 k-points) to 27 s (bands at 95 k-points) on 16 vCPUs (AMD EPYC), summing to 56 s.", "r²SCAN+SOC single point with band energies (60 atoms, 18 k-points, with a search for the band edges over many further k-points): 25 s on 16 vCPUs (AMD EPYC).", "Together these used 27 vCPU-minutes."]}}